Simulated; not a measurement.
{"formula": "Ba6N3I2Cl", "space_group": "P-3m1", "property": "orbital make-up of the electronic states", "method": {"name": "r²SCAN+rVV10, with Löwdin's projections of the states", "program": "our DFT code", "known_error": "In our tests on 61 crystals, our DFT code and VASP agreed within 0.05 eV on a centre and 1 point on a share nine times in ten, but another choice of orbitals often changes a share by 10 to 60% of itself, and typically moves a centre by 0.1 eV, or by 0.3 for an early metal's d and 0.7 for a metal's p."}, "notes": ["Our DFT code projects the states on free atoms' orbitals, made orthogonal by Löwdin's method, and our own script averages over energy, so counts and shares are approximate.", "A shell's centre is the mean energy of the middle 80% of its filled states, over all its element's atoms, and its marks are the means around their 10% and 90% points. Its count includes its share of the bonds, so a formally empty shell has one too.", "What a shell has below the lowest energy that is counted, as in the 2s bands of N, O and F, is left out, so its count can be short.", "Energies are from the valence-band top, and states are counted down to −12 eV, or −17 for Ba 5p. A shell may have gaps between its marks, so its centre is a mean and needn't be a level. Weight in a distant band can pull a mark far out, and the centre too.", "The shares of the highest filled and the lowest empty state are means over any states that are degenerate with them. Those within 0.3 eV can differ, since a flatter band nearby can outweigh that state.", "The rest of the states lies in shells that aren't named, such as most elements' outer s, or in no orbital, as between the atoms. Most metals' empty p shells aren't projected on, so their neighbours' counts and shares take in part of that weight.", "The empty d shell of Ba is projected on for the shares, and not for the counts.", "The d shell of Ba is wide enough to take in part of the neighbours' states, so its weight in the filled states can be too high.", "These states are calculated without spin–orbit coupling, which would split Ba 5p and I 5p.", "The remaining notes are on the crystal's structure and ground state.", "The gap in r²SCAN+rVV10 is typically 20 to 30% too narrow, by our tests."], "values": {"filled_shells": {"Ba 5p": {"electrons_per_atom": 6.0, "centre_eV": -12.67, "lower_mark_eV": -13.7, "upper_mark_eV": -11.7}, "N 2p": {"electrons_per_atom": 4.8, "centre_eV": -0.51, "lower_mark_eV": -0.9, "upper_mark_eV": -0.2}, "I 5p": {"electrons_per_atom": 5.7, "centre_eV": -3.35, "lower_mark_eV": -4.1, "upper_mark_eV": -2.3}, "Cl 3p": {"electrons_per_atom": 5.7, "centre_eV": -4.85, "lower_mark_eV": -5.2, "upper_mark_eV": -4.5}}, "shares_within_0.3_eV_of_the_valence_band_top_percent": {"N 2p": 73, "Ba 5d": 17, "I 5p": 1, "the rest": 8}, "shares_within_0.3_eV_of_the_conduction_band_bottom_percent": {"Ba 5d": 94, "N 2p": 1, "the rest": 4}, "shares_of_the_highest_filled_state_percent": {"N 2p": 77, "Ba 5d": 11, "I 5p": 2, "Cl 3p": 1, "the rest": 9}, "shares_of_the_lowest_empty_state_percent": {"Ba 5d": 95, "the rest": 5}}, "structure": {"cell": {"a": 4.145, "c": 24.129}, "sites": [["Ba", "2c", 0, 0, 0.2849], ["Ba", "2d", "1/3", "2/3", 0.0601], ["Ba", "2d", "1/3", "2/3", 0.5948], ["N", "1a", 0, 0, 0], ["N", "2d", "1/3", "2/3", 0.3452], ["I", "2d", "1/3", "2/3", 0.8275], ["Cl", "1b", 0, 0, 0.5]], "relaxed_in": "r²SCAN+rVV10", "starting_structure": "a calculated one, made by putting other elements into a structure from the Materials Project or the Crystallography Open Database and relaxing it with the learned potential PET-OMat"}, "ground_state": {"method": "r²SCAN+rVV10", "program": "our DFT code", "energy_above_hull_meV_per_atom": 2, "magnetic_order": "none"}, "notes_on_the_results": {"notes": ["The highest energy at which Ba 5p holds most of the states is −12.01 eV, and the next band begins 1.25 eV above that."]}, "run_times": {"this_property": ["Our DFT code, r²SCAN+rVV10 single point with density of states, 2 runs (12 atoms, 147 k-points, 768-point k-mesh for the density of states): 14 to 26 s each on 16 vCPUs.", "Of these, the runs added for the analysis of the shells (methods run: r²SCAN+rVV10) used 3.7 vCPU-minutes.", "Of these, the runs added for the analysis of the band edges (methods run: r²SCAN+rVV10) used 6.9 vCPU-minutes.", "A calculation may also rest on runs that weren't added for it."]}}